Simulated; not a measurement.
{"film": "amorphous In–Ga–Zn oxide (In:Ga:Zn = 2:3:1)", "defect": "one added H", "method": "Plane-wave PAW DFT in VASP 6.6.1, with the potentials In_d, Ga_d_GW, Zn, O and H, at 450 eV, in a periodic amorphous cell of about 72 metal atoms, made self-consistent at the one k-point (¼, ¼, ¼). Each run begins with a rough one in PBEsol, which in a charged cell gives a BRMIX warning, as it starts from neutral atoms. Every run is a single point at a structure that r²SCAN relaxed in our DFT code, in a cell that a learned potential had quenched. A defect's structure is a minimum from a search about one site. It needn't be the lowest there, nor its charge the stable one. The cell has one defect for about 100 O, and a uniform background cancels any charge. Its O are matched to the perfect film's by the least movement, which also names any vacant site, and a distance from the defect is from the nearest of that site and its H. The O K edge is the absorption of X-rays by one O's 1s electron, in the dipole approximation, as the mean of three polarisations. The cell is made self-consistent, without spin, with a whole 1s electron or half of one taken from that O and from the cell, in the meta-GGA r²SCAN or LAK. With that density held, the empty levels are found at four special k-points. A line's energy is its level, plus the cost in total energy of the whole hole in the same functional, plus one constant for each method, which puts crystalline ZnO's highest peak at 537.6 eV, the median of seven published spectra, which span 1.1 eV. Lines are Gaussians, 1 eV wide at half height, and there are no vibrations or excitations of a second electron. Everything is for 528 to 548 eV. The edge is where the cross-section first reaches 0.25 Mb, the mean energy is weighted by it, and a peak is a maximum that stands out by 3% of the highest. An initial-state shift is the depth of r²SCAN's 1s level with no hole, less the mean in the perfect cell. For that, the levels of the half of the atoms that lie furthest from the defect are aligned with the perfect cell's. The O is the hydroxyl's, or at a vacancy the one within 4 Å whose level the vacancy changes most, up or down. It's compared with the O at the same site of the perfect film. A film's spectrum would be the mean over all its O. The initial-state shifts aren't corrected for the charged defect's periodic images or background. In, Ga and Zn count as bonded to O within 2.65, 2.35 and 2.5 Å, and to H within 2.45, 2.2 and 2.25, and H to O within 1.3.", "film's_making": "The film is modelled by 8 cubic, periodic and stoichiometric cells of 174 atoms, with no surface and no hydrogen of their own. A learned potential cooled each from a melt, at 10 K/ps from 1,900 to 700 K, at no pressure. r²SCAN relaxed the cells to zero pressure, though a cube keeps a shear stress of about 1 GPa, and aged them: it put a vacancy (neutral, and +2) or a proton at each O, or a hydride beside each metal atom, relaxed, undid that and relaxed again, and kept any form that was over 0.04 eV lower with no O–O or metal–metal bond. A wider search can still find lower ones. A sputtered or ALD film isn't made so, and its structure may differ.", "known_errors": "At three sites in r²SCAN with a whole hole, a 3×3×3 mesh in place of the four k-points changed the cross-section by 1% on average, and moved the edge and peaks by at most 0.1 eV, though a faint peak can come or go. No larger cell was tried, and no second code has repeated a spectrum.", "lab_check": "Six measured peaks of crystalline β-Ga₂O₃, In₂O₃ and Mg(OH)₂ were compared with our nearest ones. On the scale that we had fixed beforehand, from the highest peaks of ZnO and MgO, r²SCAN's with a whole hole were 1.0 eV off on average, or 30% of the peaks' spacing, which misses our bar of 15%. That matched different peaks of MgO, so after seeing the spectra we set the scale here on ZnO alone. On it the miss is 0.5 eV (15%) with a whole hole in either functional, which is no fresh test. Half a hole does as well on the oxides, but gives no separate first peak in the hydroxide. The heights weren't checked, and we found no measured spectrum of a film like these or of a defect.", "series": "O K edges: added H atoms in amorphous In–Ga–Zn oxide (In:Ga:Zn = 2:3:1)", "cell": {"name": "cell 2, site 158", "atoms_with_no_defect": "In24 Ga36 Zn12 O102", "side_Å": 12.98, "film's_density_g/cm³": 5.81}, "charge": "+1", "hydrogen_is": "a hydroxyl", "atoms_within_4_Å_of_the_defect_or_described_below,_by_their_numbers_in_this_cell,_xyz_in_Å": "H 174: 0.00 0.00 0.00; O 151: 0.07 -0.82 -0.52; Ga 32: 1.50 -1.85 0.43; O 158: 1.00 2.31 0.20; Zn 65: 0.42 -0.06 -2.74; O 146: 2.72 -0.55 0.07; In 0: -1.93 -1.63 -1.25; O 149: -1.65 -0.18 2.50; O 97: -1.69 2.58 0.18; O 157: 0.97 -2.06 2.20; O 144: -2.96 0.19 -1.26; In 23: 1.19 2.17 2.35; O 171: -1.98 -2.77 0.55; O 127: 2.25 1.27 -2.30; In 4: -2.16 2.04 -1.86; O 125: -0.62 -2.03 -2.86; Ga 30: 3.20 -0.32 -1.73; Ga 43: -0.18 3.65 -0.18; O 87: -1.10 0.91 -3.41; In 21: -1.33 -2.23 2.72; O 88: 1.94 -1.25 -3.05; In 1: 2.96 2.60 -0.51; O 89: -0.70 2.46 3.07; O 78: 3.17 1.87 1.57", "about_this_form": ["A wider search in r²SCAN has since found a lower form at this site and charge.", "The perfect film here is a lower form of the cell, to which the search for this defect led."], "O": "atom 151", "is": "a hydroxyl's O", "neighbours_(and_how_many_O_each_metal_has)": "Ga at 2.00 Å (4 O), In at 2.28 Å (5 O), Zn at 2.37 Å (5 O); H at 0.974 Å", "from_the_defect_Å": 0.97, "in_the_perfect_film": "Ga at 1.85 Å (4 O), Zn at 2.04 Å (5 O), In at 2.10 Å (5 O)", "moved_from_there_Å": 0.14, "initial-state_shift_in_r²SCAN_eV": 1.43, "of_which_the_change_from_the_perfect_film_eV": 1.89, "absorption_in_the_perfect_film": {"cross-section_in_Mb_at_every_0.5_eV_from_528_eV": {"r²SCAN, whole hole": "0.00 0.00 0.00 0.00 0.01 0.05 0.14 0.28 0.46 0.63 0.76 0.83 0.86 0.84 0.80 0.76 0.68 0.67 0.72 0.74 0.72 0.69 0.61 0.55 0.53 0.52 0.48 0.43 0.38 0.34 0.32 0.33 0.36 0.40 0.40 0.37 0.36 0.37 0.37 0.36 0.34", "r²SCAN, half a hole": "0.00 0.00 0.00 0.01 0.04 0.10 0.20 0.31 0.39 0.48 0.59 0.71 0.88 0.99 1.00 0.90 0.79 0.78 0.82 0.87 0.93 0.89 0.77 0.73 0.72 0.67 0.61 0.55 0.47 0.41 0.39 0.40 0.46 0.49 0.45 0.43 0.42 0.42 0.41 0.39 0.38", "LAK, whole hole": "0.00 0.00 0.00 0.00 0.02 0.06 0.15 0.30 0.51 0.67 0.77 0.82 0.85 0.81 0.77 0.74 0.67 0.67 0.72 0.71 0.67 0.63 0.57 0.52 0.49 0.49 0.45 0.41 0.36 0.33 0.32 0.33 0.35 0.40 0.39 0.37 0.36 0.37 0.36 0.35 0.33"}, "peaks_in_eV_(and_Mb)": {"r²SCAN, whole hole": "534.1 (0.86), 537.4 (0.74), 544.7 (0.41)", "r²SCAN, half a hole": "534.8 (1.01), 538.1 (0.93), 544.4 (0.49)", "LAK, whole hole": "534.0 (0.85), 537.2 (0.72), 544.7 (0.40)"}, "edge_eV": {"r²SCAN, whole hole": 531.42, "r²SCAN, half a hole": 531.22, "LAK, whole hole": 531.35}, "mean_energy_eV": {"r²SCAN, whole hole": 538.4, "r²SCAN, half a hole": 538.65, "LAK, whole hole": 538.33}}, "absorption_with_the_defect": {"cross-section_in_Mb_at_every_0.5_eV_from_528_eV": {"r²SCAN, whole hole": "0.00 0.00 0.00 0.00 0.00 0.00 0.00 0.00 0.00 0.02 0.07 0.19 0.48 0.88 1.14 1.41 1.56 1.40 1.14 0.94 0.89 0.87 0.77 0.66 0.61 0.57 0.48 0.39 0.36 0.37 0.38 0.37 0.35 0.31 0.29 0.32 0.36 0.38 0.46 0.50 0.47", "r²SCAN, half a hole": "0.00 0.00 0.00 0.00 0.00 0.00 0.00 0.00 0.01 0.03 0.09 0.19 0.35 0.49 0.64 0.81 1.01 1.18 1.22 1.20 1.24 1.31 1.21 1.04 0.95 0.87 0.69 0.54 0.51 0.51 0.49 0.48 0.43 0.36 0.34 0.37 0.38 0.43 0.51 0.53 0.50", "LAK, whole hole": "0.00 0.00 0.00 0.00 0.00 0.00 0.00 0.00 0.00 0.03 0.09 0.21 0.54 1.00 1.28 1.50 1.49 1.24 0.99 0.86 0.85 0.83 0.74 0.64 0.58 0.53 0.46 0.38 0.35 0.35 0.38 0.38 0.35 0.32 0.30 0.32 0.35 0.37 0.43 0.48 0.46"}, "peaks_in_eV_(and_Mb)": {"r²SCAN, whole hole": "535.9 (1.56)", "r²SCAN, half a hole": "538.5 (1.31)", "LAK, whole hole": "535.7 (1.55)"}, "edge_eV": {"r²SCAN, whole hole": 533.65, "r²SCAN, half a hole": 533.7, "LAK, whole hole": 533.59}, "mean_energy_eV": {"r²SCAN, whole hole": 539.09, "r²SCAN, half a hole": 539.73, "LAK, whole hole": 538.99}}, "change_from_the_perfect_film_eV": {"edge": {"r²SCAN, whole hole": 2.23, "r²SCAN, half a hole": 2.48, "LAK, whole hole": 2.24}, "mean energy": {"r²SCAN, whole hole": 0.68, "r²SCAN, half a hole": 1.08, "LAK, whole hole": 0.66}}, "run_times": ["r²SCAN ground state, with core levels and field gradients, in VASP, 2 runs (174 to 175 atoms): 635 to 712 s each on 16 vCPUs (AMD EPYC, Intel Xeon).", "r²SCAN single point with a core hole, and its absorption at that density, in VASP, 2 runs (174 to 175 atoms): 1,839 to 2,400 s each on 16 vCPUs (AMD EPYC, Intel Xeon).", "r²SCAN single point with half a core hole, and its absorption at that density, in VASP, 2 runs (174 to 175 atoms): 2,135 to 3,415 s each on 16 vCPUs (AMD EPYC).", "LAK single point with a core hole, and its absorption at that density, in VASP, 2 runs (174 to 175 atoms): 2,107 to 4,041 s each on 16 vCPUs (AMD EPYC, Intel Xeon).", "LAK ground state, with core levels and field gradients, in VASP, 2 runs (174 to 175 atoms): 751 to 798 s each on 16 vCPUs (AMD EPYC, Intel Xeon)."]}